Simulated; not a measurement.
{"formula": "HfZrFe2Ir2Al2", "space_group": "P-4m2", "property": "Mössbauer parameters", "of": {"nucleus": "193Ir"}, "method": {"name": "r²SCAN", "program": "dft", "known_error": "These runs use's own PAW data, which differ from the ground state's."}, "notes": ["Spin–orbit coupling is left out, which can move the gradients at and beside Hf and Ir. In our tests it moved some heavy elements' by next to nothing, and Bi's in Bi₂Se₃ by over half.", "Where the asymmetry is near 1, the signs and Vzz's axis say little.", "The remaining notes are on the crystal's structure and ground state.", "r²SCAN puts the magnetic metals Cr, Fe and Co too low in energy beside many of their compounds, so one that has been made can seem unstable, most of all where that element is among its competing phases.", "In an intermetallic compound, boride, carbide or silicide of a transition metal, the gap in r²SCAN can be too wide as well as too narrow."], "structure": {"cell": {"a": 4.359, "c": 6.166}, "sites": [["Hf", "1a", 0, 0, 0], ["Zr", "1c", 0.5, 0.5, 0.5], ["Fe", "2g", 0, 0.5, 0.2486], ["Ir", "2g", 0, 0.5, 0.7518], ["Al", "1b", 0.5, 0.5, 0], ["Al", "1d", 0, 0, 0.5]], "relaxed_in": "r²SCAN", "starting_structure": "a calculated one from the Open Quantum Materials Database"}, "values": {"sites": {"Ir": {"isomer_shift_mm_per_s": 0.83, "quadrupole_splitting_mm_per_s": -0.15, "Vzz_1e21_V_per_m2": -0.85, "asymmetry": 0.81, "Vzz_axis": "at right angles to c"}}}, "ground_state": {"method": "r²SCAN", "program": "dft", "energy_above_hull_meV_per_atom": 87, "magnetic_order": "none"}, "notes_on_the_results": {"notes": ["The parameters are for atoms at rest. Velocities are for the γ ray of 73 keV. The splitting has the sign of eQVzz, for the ground level's tabulated quadrupole moment Q of +751 mb (Stone, IAEA, INDC(NDS)-0833, 2021).", "By Löwdin's projections in the DFT code, Ir's d orbitals hold 8.02 electrons, and dxy + dx²−y² − (dxz + dyz)/2 − dz² is 0.00, with z along the axis of Vzz. These counts move charge from anions to cations, so they compare only between sites with like neighbours, and to about 0.03 electron. A positive imbalance makes Vzz more positive, but uneven p orbitals, which aren't counted, often outweigh it.", "The isomer shift is against Ir metal, from the density at the nucleus by a straight line that is fitted to the measured shifts of 7 sites. So few sites make the known error itself unsure, and five of them are complex ions, which we calculated in salts of our own choice."]}, "run_times": {"this_property": ["r²SCAN single point with electric field gradients (8 atoms, 360 k-points): 24 s on 4 vCPUs (Intel Xeon).", "r²SCAN single point (8 atoms, 360 k-points): 25 s on 4 vCPUs (AMD EPYC).", "Together these used 3.3 vCPU-minutes."]}}